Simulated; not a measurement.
{"formula": "LiLuF4", "space_group": "I4_1/a", "property": "electronic permittivity and Born charges", "method": {"name": "HSE06 perturbation theory, with the ions held, on the structure from r²SCAN", "program": "dft", "known_error": "In our tests of HSE06 on 19 crystals without moments, the electronic permittivity was typically 2% from the measured one, and at worst 35% too low."}, "notes": ["The indices and the reflectance, at normal incidence, hold well below the gap and above the vibrations, and the polarisability is by Clausius and Mossotti's relation. A single permittivity is a mean over directions, and the single index and the reflectance follow from the mean electronic permittivity. The principal indices are listed lowest first, and the birefringence is their spread.", "Tensors have x along a and y in the plane of a and b, and a Born tensor is that of the atom at its site's listed position, with a row for each direction of the field.", "The structure's stability wasn't tested in HSE06.", "The remaining notes are on the crystal's structure and ground state.", "r²SCAN puts Lu's filled 4f levels above fluorine's 2p band, so a fluoride's gap can be too narrow in r²SCAN. In our tests two Lu fluorides' gaps lay 1.2 to 1.3 eV under those with Y in place of Lu, against 0.2 to 0.3 in HSE06.", "The gap of a halide in r²SCAN is typically 25 to 35% too narrow, by our tests."], "values": {"electronic_permittivity": 2.21, "refractive_index": 1.49, "principal_refractive_indices": [1.477, 1.477, 1.502], "birefringence": 0.026, "reflectance_below_the_gap": 0.038, "electronic_polarisability_Å3_per_formula_unit": 4.7, "electronic_permittivity_tensor": [[2.18, 0, 0], [0, 2.18, 0], [0, 0, 2.26]], "born_charges_e": [{"site": "Li", "mean": 1.1, "tensor": [[1.16, 0.01, 0], [-0.01, 1.16, 0], [0, 0, 0.99]]}, {"site": "Lu", "mean": 3.51, "tensor": [[3.37, -0.01, 0], [0.01, 3.37, 0], [0, 0, 3.79]]}, {"site": "F", "mean": -1.15, "tensor": [[-1.24, -0.14, -0.36], [-0.14, -1.03, 0.14], [-0.33, 0.11, -1.19]]}]}, "measured": ["Measured: refractive index 1.494 (scheelite, at 632.8 nm, along c, 300 K).", "Measured: refractive index 1.46 (single crystal, at 1000 nm, in the basal plane).", "Measured: refractive index 1.468 (scheelite, at 632.8 nm, in the basal plane, 300 K)."], "structure": {"origin_choice": 2, "cell": {"a": 5.11, "c": 10.511}, "sites": [["Li", "4a", 0, 0.25, 0.125], ["Lu", "4b", 0, 0.25, 0.625], ["F", "16f", 0.1665, 0.033, 0.7942]], "relaxed_in": "r²SCAN", "starting_structure": "a calculated one from the Materials Project"}, "ground_state": {"method": "r²SCAN", "program": "dft", "energy_above_hull_meV_per_atom": 0, "magnetic_order": "none"}, "notes_on_the_results": {"notes": ["The remaining notes are on the crystal's structure and ground state.", "The crystal's relaxation began in space group C2/c with 12 atoms in the primitive cell, and ended within 0.03 Å of the higher symmetry of space group I4_1/a."]}, "run_times": {"this_property": ["HSE06 single point (12 atoms, 16 k-points): 7 s on 16 vCPUs (AMD EPYC).", "HSE06 DFPT permittivity and Born charges with their ground state (12 atoms, 16 k-points, further k-points of its own for the field's response): 25 s on 16 vCPUs (AMD EPYC).", "Together these used 8.5 vCPU-minutes."]}}